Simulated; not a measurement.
{"property": "adsorption energy", "adsorbate": "SiMe3(NMe2)", "adsorbate_name": "(dimethylamino)trimethylsilane", "adsorbate_formula": "C5H15NSi", "surface": "bare CoSi₂(111), ending in a Si–Co–Si trilayer", "series": ["Adsorption of trimethylsilyl compounds, Me3SiX, on bare CoSi₂(111), ending in a Si–Co–Si trilayer, changing the group X", "Adsorption of SiMe3(NMe2) on bare silicides and aluminides, changing the compound"], "definition": "The energy of the slab with one adsorbate, less those of the relaxed clean slab and the free adsorbate, so that a negative one means binding. It has no zero-point, thermal or spin–orbit term.", "method": "Plane-wave PAW DFT, with a dipole correction and Gaussian smearing of 0.2 eV, extrapolated to none. r²SCAN+rVV10 relaxed the slabs at a cutoff of 570 eV with a shifted 3×3 mesh. rev-vdW-DF2 and vdW-DF2 each relaxed the lowest structure and its references again, with no search of its own (so a looser form may be lower in it) and with the slab scaled to its own lattice, at 510 eV (570 for vdW-DF2). The free adsorbate is in a box, at Γ with 0.01 eV of smearing, relaxed from a conformer that the learned potential OrbMol chose. The DFT code's cutoffs are the middle of a smooth edge, and its single points have its search for lower electronic states. The slab's runs have no spin.", "slab": "The slab was cut from the bulk crystal, with 3 Si–Co–Si trilayers. The lowest is held at the bulk's places. Its cell has 54 Si and 27 Co, and one adsorbate on one side, which is 0.91 per nm².", "search": "The learned potential PET-MAD with D3 and another learned potential proposed poses from 240 starts and 48 further moves. DFT took a few steps in 10 trials, and went on to relax 3. The search was for the whole molecule, and didn't look for its reactions, whose products may lie much lower. Starts were put in contact, so a barrier may lie between the gas and a structure here.", "known_errors": "This sort of face wasn't checked against measurements. On others r²SCAN+rVV10 mostly bound small adsorbates too strongly, with mean errors of 23% for atoms, radicals and CO on bare metals, 31% for other molecules there and 41% on bare conducting compounds. Against the RPA on its own structures, on Cu, Ru, Mo and TiN, r²SCAN+rVV10 bound molecules more strongly by 0.42 eV on average (44%, in 38 cases), and atoms and radicals by 0.45 eV (12%, in 17). rev-vdW-DF2 did so by 21% and 13%. In 70 random cases, two searches that were at least as thorough as this one differed by over 0.05 eV in five (by up to 1.2 eV, or about 50%), and in a sixth only one of them found a minimum with the molecule whole. So a lower structure is missed in a few per cent or more. In 25 cases, 1.3 to 2 times the area moved the energy by 0.02 eV on average (1%), and 0.19 at most. On ten metallic faces two more held layers moved CO's and O's energies by 0.06 eV on average (2%), and by 0.13 at most.", "adsorption_energy_eV": {"r²SCAN+rVV10": -1.11, "rev-vdW-DF2": -0.96, "vdW-DF2": -0.62}, "agreement": "The 3 functionals agree on the sign. They span 0.49 eV, or 44% of r²SCAN+rVV10's value.", "log10_of_the_desorption_rate_per_s": {"about": "Only an estimate, which takes the binding energy for the barrier. Its prefactor of 1e16 per second is assumed, and could be off by two or three powers of ten. Each 0.1 eV of error in the energy is about another, and r²SCAN+rVV10 mostly binds too strongly, so the true rate is probably higher, and may lie outside the range. A reaction may come first.", "150 °C": {"r²SCAN+rVV10": 3, "range_over_the_functionals": [3, 9]}, "300 °C": {"r²SCAN+rVV10": 6, "range_over_the_functionals": [6, 11]}}, "in_r²SCAN+rVV10": {"geometry": {"about": "A bond here is a distance within 0.4 Å of the sum of two covalent radii, or 0.3 Å with H.", "binding": "Its N is bonded to 1 Si of the surface.", "bonds_to_the_surface": {"adsorbate N (which had bonds to 2 C and 1 Si) to surface Si": {"ang": [2.07], "bond_index_ICOBI": [0.49]}}, "height_of_its_lowest_N_over_the_outermost_Si_ang": 2.27, "its_most_changed_bonds_free_and_adsorbed_ang": {"Si–N": [[1.735, 1.863]], "C–N": [[1.449, 1.494], [1.449, 1.494]], "Si–C": [[1.877, 1.848], [1.869, 1.855], [1.869, 1.875]]}, "angles_free_and_adsorbed_deg": {"at its bonded N": [[111.6, 120.0, 120.1], [105.6, 107.4, 107.6]]}, "largest_move_in_the_slab_but_for_H_ang": {"Si": 0.2}, "shortest_distance_to_its_periodic_images_ang": 6.15}, "parts_of_the_energy_eV": {"straining_the_slab": 0.14, "straining_the_adsorbate": 0.43, "between_its_periodic_images_without_the_slab": 0.0, "joining_the_two_in_those_shapes": -1.68}, "rVV10's_term_within_the_whole_eV": -0.58, "bader_charges_e": {"net_on_the_adsorbate's_atoms": -0.04, "at_its_closest_bonds_before_and_after": {"adsorbate N (which had bonds to 2 C and 1 Si)": [-1.51, -1.55], "surface Si": [0.41, 0.76]}}, "dipole_of_the_free_adsorbate_debye": 0.21, "work_function_clean_and_covered_eV": [5.33, 3.77], "structure": {"about": "In Å, from the slab's nearest atom, with z along the outward normal.", "cell_ang": [[11.259, 0.0, 0.0], [-5.629, 9.75, 0.0], [0.0, 0.0, 29.0]], "adsorbate": ["Si -0.52 1.19 3.18", "C -2.36 1.41 3.13", "H -2.89 0.54 3.52", "H -2.60 2.26 3.77", "H -2.74 1.63 2.13", "C -0.04 0.68 4.92", "H -0.48 1.42 5.60", "H 1.04 0.70 5.08", "H -0.41 -0.30 5.24", "C 0.42 2.74 2.83", "H 1.50 2.58 2.76", "H 0.24 3.43 3.66", "H 0.10 3.24 1.91", "C 1.38 -0.61 2.46", "N 0.00 -0.21 2.06", "C -0.92 -1.34 2.39", "H 2.05 0.24 2.39", "H 1.73 -1.39 1.78", "H 1.37 -1.01 3.47", "H -1.89 -1.18 1.93", "H -1.04 -1.43 3.47", "H -0.49 -2.27 2.00"], "nearest_atoms_of_the_slab": ["Si 0.00 0.00 0.00", "Si 1.89 -3.28 -0.23", "Si 1.91 3.22 -0.27", "Si -1.86 -3.29 -0.28", "Si -1.86 3.23 -0.25", "Co 0.02 -2.16 -0.89", "Co 0.02 4.31 -0.90", "Si -3.74 -0.03 -0.22", "Si 3.78 -0.02 -0.21", "Co -1.84 1.05 -0.86", "Co 1.87 1.04 -0.85", "Si 1.90 -1.11 -1.63", "Co 3.78 -2.19 -0.85", "Co -3.73 -2.19 -0.87", "Si -1.85 -1.10 -1.62", "Si 0.02 2.13 -1.63", "Si 0.02 6.47 -0.20"]}}, "as_the_other_functionals_relaxed_it": {"rev-vdW-DF2": {"lattice_longer_by_percent": 0.8, "bond_from_its_N_to_Si_ang": 2.14}, "vdW-DF2": {"lattice_longer_by_percent": 3.1, "binding": "No atom of it is within bonding distance of the surface, and it has no ordinary hydrogen bond.", "distance_from_its_N_to_Si_ang": 3.1}}, "orbital_levels_from_the_vacuum_eV": {"about": "An empty level within 1.2 eV of the vacuum is left out.", "r²SCAN+rVV10": {"free_adsorbate": {"highest_filled": -4.97}}}, "runs_below": "They are those on the slab with its adsorbate, and any that ran out of memory. The references' had like inputs, and are left out with their warnings. The first steps were stopped after six on purpose, which the DFT code can call a failure.", "run_times": ["relaxations with a learned potential, and not DFT (103 atoms): 19 s on one shared H100.", "search for poses with the learned potential PET-MAD-S 1.6.0 and D3 (103 atoms): 1,859 s on 16 vCPUs (AMD EPYC).", "r²SCAN+rVV10 first steps from several poses in the DFT code, 3 runs (103 atoms): 603 to 4,037 s each on 8 vCPUs (AMD EPYC, Intel Xeon).", "r²SCAN+rVV10 relaxation, 3 runs (103 atoms): 1,113 to 2,147 s each on 8 vCPUs (Intel Xeon).", "r²SCAN+rVV10 single point (103 atoms): 1,905 s on 8 vCPUs (Intel Xeon).", "rev-vdW-DF2 relaxation (103 atoms): 616 s on 8 vCPUs (Intel Xeon).", "rev-vdW-DF2 single point (103 atoms): 81 s on 8 vCPUs (AMD EPYC).", "vdW-DF2 relaxation (103 atoms): 855 s on 8 vCPUs (Intel Xeon).", "vdW-DF2 single point (103 atoms): 91 s on 8 vCPUs (AMD EPYC)."]}